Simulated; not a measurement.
{"formula": "CaIn4SnSe8", "space_group": "R3m", "property": "orbital make-up of the electronic states", "method": {"name": "r²SCAN+rVV10, with Löwdin's projections of the states", "program": "our DFT code", "known_error": "In our tests on 61 crystals, our DFT code and VASP agreed within 0.05 eV on a centre and 1 point on a share nine times in ten, but another choice of orbitals often changes a share by 10 to 60% of itself, and typically moves a centre by 0.1 eV, or by 0.3 for an early metal's d and 0.7 for a metal's p."}, "notes": ["Our DFT code projects the states on free atoms' orbitals, made orthogonal by Löwdin's method, and our own script averages over energy, so counts and shares are approximate.", "A shell's centre is the mean energy of the middle 80% of its filled states, over all its element's atoms, and its marks are the means around their 10% and 90% points. Its count includes its share of the bonds, so a formally empty shell has one too.", "Energies are from the Fermi level, and states are counted down to −17 eV. A shell may have gaps between its marks, so its centre is a mean and needn't be a level. Weight in a distant band can pull a mark far out, and the centre too.", "Densities of states are of both spins, and are converged to about 5%, except beside narrow peaks and in dips. Those at the Fermi level are averaged over about 0.1 eV, so beside a steep edge they take in its tail.", "The rest of the states lies in shells that aren't named, such as most elements' outer s, or in no orbital, as between the atoms. Most metals' empty p shells aren't projected on, so their neighbours' counts and shares take in part of that weight.", "The empty d shell of Ca is projected on for the shares, and not for the counts.", "The d shell of Ca is wide enough to take in part of the neighbours' states, so its weight at the Fermi level can be too high.", "These states are calculated without spin–orbit coupling, which would split In 5p, Se 4p and Sn 5p."], "values": {"filled_shells": {"In 5s": {"electrons_per_atom": 1.0, "centre_eV": -6.7, "lower_mark_eV": -12.2, "upper_mark_eV": -4.3}, "In 5p": {"electrons_per_atom": 1.6, "centre_eV": null, "lower_mark_eV": null, "upper_mark_eV": -2.6}, "Sn 5s": {"electrons_per_atom": 1.8, "centre_eV": -5.65, "lower_mark_eV": -9.0, "upper_mark_eV": -0.2}, "Sn 5p": {"electrons_per_atom": 1.8, "centre_eV": null, "lower_mark_eV": null, "upper_mark_eV": -2.4}, "Se 4p": {"electrons_per_atom": 4.6, "centre_eV": -3.18, "lower_mark_eV": -5.9, "upper_mark_eV": -1.7}}, "states_at_the_fermi_level_per_eV_per_atom": 0.27, "mean_states_per_eV_per_atom_in_ranges_from_the_fermi_level": {"−1.5 to 0 eV": 0.096, "−0.3 to 0 eV": 0.26, "0 to 0.3 eV": 0.14, "0 to 1.5 eV": 0.29}, "shares_at_the_fermi_level_percent": {"Se 4p": 56, "Sn 5s": 24, "In 5s": 7, "In 5p": 4, "Ca 3d": 3, "Sn 5p": 1, "the rest": 5}, "states_at_the_fermi_level_per_eV_per_atom_of_its_element": {"Ca 3d": 0.11, "In 5s": 0.066, "In 5p": 0.04, "Sn 5s": 0.9, "Sn 5p": 0.033, "Se 4p": 0.26}}, "structure": {"cell": {"a": 8.215, "c": 20.301}, "sites": [["Ca", "3a", 0, 0, 0], ["In", "3a", 0, 0, 0.2445], ["In", "9b", 0.1693, 0.8307, 0.4588], ["Sn", "3a", 0, 0, 0.6322], ["Se", "3a", 0, 0, 0.3828], ["Se", "3a", 0, 0, 0.8639], ["Se", "9b", 0.1554, 0.8446, 0.7192], ["Se", "9b", 0.1758, 0.8242, 0.2031]], "relaxed_in": "r²SCAN+rVV10", "starting_structure": "a calculated one from the Alexandria database"}, "ground_state": {"method": "r²SCAN+rVV10", "program": "our DFT code", "energy_above_hull_meV_per_atom": 104, "magnetic_order": "none"}, "notes_on_the_results": {"notes": ["Part of In 5p lies far down, among the s bands, which pull its lower mark down to −13.7 eV, and can pull its centre too, which comes out at −6.31 eV, so neither is given as a value.", "Part of Sn 5p lies far down, among the s bands, which pull its lower mark down to −13.4 eV, and can pull its centre too, which comes out at −4.72 eV, so neither is given as a value.", "Within 1.5 eV of the Fermi level the density of states, per eV and atom and averaged over about 0.1 eV, is highest (0.49) at +1.30 eV. Within 1.5 eV of the Fermi level it is lowest (0.007) at −1.35 eV."]}, "run_times": {"this_property": ["Our DFT code, r²SCAN+rVV10 single point with density of states, 2 runs (14 atoms, 6×6×6 k-mesh, 10×10×10 k-mesh for the density of states): 75 to 84 s each on 16 vCPUs (AMD EPYC).", "Of these, the runs added for the analysis of the shells (methods run: r²SCAN+rVV10) used 22 vCPU-minutes.", "Of these, the runs added for the analysis of the Fermi level (methods run: r²SCAN+rVV10) used 20 vCPU-minutes.", "A calculation may also rest on runs that weren't added for it."]}}